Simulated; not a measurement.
{"material": "amorphous Si₇₅Al₁₆B₉ oxynitride with 55% N", "family": "silicate glasses and oxynitrides", "design": {"base": "Si", "second": "B", "second_percent": 9, "third": "Al", "third_percent": 16, "fourth": null, "fourth_percent": 0, "nitrogen": 55}, "nominal_atomic_percent": {"Al": 6.48, "B": 3.64, "N": 32.74, "O": 26.79, "Si": 30.36}, "method": "One cell of this glass, which learned potentials quenched from the melt and DFT then relaxed. One cell's values scatter about the glass's. Springs kept the hot anions from pairing. So fast a quench leaves more disorder than a real glass has, and the composition may really crystallise or unmix. VASP then calculated the cells in r²SCAN+rVV10 at one k-point, without spin. A cell counts as relaxed if no force is over 0.15 eV/Å. A learned potential proposes how the ions follow a strain or a field, and directions in which it slides are pinned. That can leave one cell's modulus a fifth too high. The moduli are Voigt's averages, an upper bound. Neighbours are counted within 1.32 times the cation's usual distance to its three nearest anions, and their means are over the cations. The mean bond length averages each kind of bond's median. The formation energy is from the elements' crystals and molecules, whose runs had their own cutoff and k-meshes, with no correction. The electrons' responses are plain r²SCAN's. The spectrum is of independent electrons on a finer mesh, with the empty bands raised by HSE06's shift. Tauc's line is fitted where α is 30,000 to 200,000 per cm, and no gap is given where it ends well below the cells' lowest transitions. The index is at 633 nm, from ε∞ in a finite field, with that spectrum's dispersion.", "check_against_measurements": {"summary": "Against measurements on dense films and bulk glasses of oxides and oxynitrides, this method's mean error, and its root-mean-square error in a change, were: density 1% low and 5% (45 cases); Young's modulus 18% low and 21% (29 cases); index 1% high and 3% (34 cases); dielectric constant κ 3% low and 37% (76 cases); Tauc gap 13% low and 23% (31 cases, and 1 with no value). Over amorphous materials of all sorts, they were 1% high and 2% for 50 bond lengths, and 1% high and 13% for 53 coordination numbers. No formation energy or thermal conductivity was compared.", "properties": {"density": {"bar": "met", "least_change_taken_as_resolved": "12%"}, "Young's modulus": {"bar": "missed, with an error in a change of 21% (23% among films), against a bar of 11% and 64% for predicting no change", "least_change_taken_as_resolved": "26%"}, "refractive index": {"bar": "missed, with an error in a change of 4.1% among films, against a bar of 3.5% and 19% for predicting no change", "least_change_taken_as_resolved": "7%"}, "dielectric constant κ": {"bar": "missed, with an error in a change of 37% (45% among films), against a bar of 15% and 90% for predicting no change", "least_change_taken_as_resolved": "45%"}, "Tauc gap": {"bar": "missed, with an error in a change of 23%, against a bar of 9% and 39% for predicting no change", "least_change_taken_as_resolved": "26%"}, "mean bond length": {"bar": "missed, with an error in a change of 2.7% among films, against a bar of 2% and 22% for predicting no change", "least_change_taken_as_resolved": "4%"}, "mean coordination number": {"bar": "missed, with an error in a change of 13% (15% among films), against a bar of 10% and 69% for predicting no change", "least_change_taken_as_resolved": "17%"}}}, "atoms_in_the_cell": {"Al": 7, "B": 3, "N": 32, "O": 25, "Si": 29}, "density_g_per_cm3": 2.836, "youngs_modulus_gpa": 182.692, "mean_coordination": 3.974, "mean_bond_length_angstrom": 1.718, "formation_energy_ev_per_atom": -1.835, "static_dielectric_constant": 7.425, "refractive_index": 1.825, "tauc_gap_ev": 4.999, "bulk_modulus_gpa": 123.64, "shear_modulus_gpa": 72.859, "electronic_dielectric_constant": 3.256, "hse06_gap_between_levels_at_gamma_ev": 4.569, "failures": [], "structure_from_the_learned_potential": {"cubic_cell_side_angstrom": 10.355, "positions_angstrom": {"Al": [[0.902, 4.172, 8.589], [2.29, 2.015, 9.952], [1.858, 7.152, 9.688], [5.194, 8.522, 10.294], [5.274, 5.551, 0.648], [8.058, 9.179, 9.889], [5.551, 7.127, 5.096]], "B": [[9.831, 6.637, 8.202], [2.928, 5.542, 3.387], [9.796, 0.723, 9.245]], "N": [[7.516, 3.728, 8.501], [7.058, 5.932, 0.429], [3.04, 9.511, 2.596], [5.311, 7.853, 8.52], [7.843, 9.142, 8.06], [2.649, 3.414, 8.516], [8.79, 1.894, 4.234], [5.361, 1.386, 2.166], [9.212, 9.855, 5.592], [1.126, 3.628, 0.083], [7.719, 1.219, 1.859], [6.515, 9.599, 0.382], [6.694, 0.557, 4.646], [3.251, 4.782, 4.574], [3.603, 9.393, 10.308], [3.898, 7.317, 5.847], [10.11, 3.756, 7.145], [10.181, 2.08, 1.924], [10.012, 7.659, 7.161], [9.028, 4.459, 0.402], [9.753, 2.197, 9.263], [3.093, 2.225, 3.345], [5.158, 4.357, 9.571], [1.032, 0.614, 4.076], [2.535, 8.173, 8.201], [3.044, 5.673, 10.29], [3.599, 5.669, 7.564], [1.329, 5.76, 5.959], [9.331, 0.068, 0.028], [9.704, 9.463, 2.53], [1.252, 8.188, 0.77], [2.883, 0.907, 8.385]], "O": [[7.818, 4.783, 2.78], [1.777, 0.7, 0.664], [5.511, 9.569, 6.544], [4.839, 7.437, 1.421], [9.529, 6.653, 2.156], [10.17, 0.021, 8.095], [6.823, 7.42, 6.199], [2.179, 4.88, 2.427], [3.368, 3.026, 0.86], [5.264, 8.585, 3.919], [5.051, 2.515, 7.608], [0.521, 8.094, 4.579], [3.814, 0.197, 4.876], [0.63, 6.043, 8.829], [8.163, 1.681, 6.919], [5.11, 4.271, 2.142], [2.867, 2.515, 6.02], [0.817, 3.373, 4.514], [8.631, 6.101, 8.467], [6.127, 1.806, 9.91], [6.339, 3.066, 3.995], [5.855, 5.792, 4.114], [9.034, 7.852, 0.106], [9.448, 5.699, 5.169], [3.246, 6.844, 3.254]], "Si": [[4.094, 8.139, 2.756], [10.256, 9.573, 4.2], [9.315, 9.245, 7.224], [0.13, 4.538, 5.699], [5.328, 9.998, 5.001], [4.318, 2.653, 2.183], [9.264, 0.565, 1.621], [6.476, 8.464, 7.386], [2.297, 9.556, 1.016], [2.347, 4.438, 0.894], [3.032, 5.846, 5.957], [6.369, 0.836, 0.865], [3.943, 7.373, 7.58], [5.985, 3.048, 8.883], [8.848, 2.821, 7.864], [8.21, 0.9, 5.471], [3.682, 4.74, 8.921], [6.958, 1.654, 3.325], [0.121, 6.958, 5.672], [8.408, 5.622, 1.525], [2.736, 0.497, 3.676], [10.349, 2.02, 3.639], [9.943, 3.043, 0.495], [9.986, 8.075, 1.396], [7.937, 5.064, 9.545], [3.436, 2.25, 7.511], [2.598, 3.217, 4.61], [3.043, 9.668, 8.774], [6.347, 4.523, 3.349]]}}, "structure_relaxed_by_dft": {"cubic_cell_side_angstrom": 10.333, "positions_angstrom": {"Al": [[0.875, 4.135, 8.572], [2.288, 2.006, 9.933], [1.856, 7.114, 9.673], [5.197, 8.482, 10.299], [5.236, 5.534, 0.645], [8.061, 9.154, 9.871], [5.547, 7.128, 5.096]], "B": [[9.808, 6.626, 8.185], [2.917, 5.528, 3.386], [9.791, 0.73, 9.211]], "N": [[7.491, 3.718, 8.473], [7.014, 5.941, 0.408], [3.031, 9.494, 2.601], [5.286, 7.871, 8.507], [7.836, 9.146, 8.047], [2.629, 3.392, 8.491], [8.766, 1.906, 4.228], [5.359, 1.39, 2.153], [9.183, 9.831, 5.565], [1.122, 3.63, 0.092], [7.71, 1.221, 1.856], [6.527, 9.548, 0.412], [6.676, 0.562, 4.631], [3.262, 4.763, 4.564], [3.619, 9.379, 10.304], [3.887, 7.313, 5.837], [10.082, 3.741, 7.111], [10.162, 2.09, 1.923], [10.006, 7.648, 7.144], [8.988, 4.463, 0.395], [9.74, 2.214, 9.237], [3.082, 2.217, 3.335], [5.145, 4.312, 9.563], [1.022, 0.619, 4.072], [2.528, 8.141, 8.206], [3.06, 5.655, 10.27], [3.623, 5.642, 7.54], [1.333, 5.741, 5.943], [9.323, 0.078, 0.015], [9.692, 9.444, 2.513], [1.269, 8.154, 0.778], [2.9, 0.888, 8.371]], "O": [[7.773, 4.783, 2.762], [1.763, 0.693, 0.654], [5.502, 9.56, 6.536], [4.824, 7.399, 1.438], [9.485, 6.648, 2.16], [10.173, 0.031, 8.062], [6.818, 7.415, 6.2], [2.163, 4.866, 2.426], [3.357, 3.009, 0.853], [5.257, 8.573, 3.914], [5.036, 2.504, 7.574], [0.542, 8.083, 4.562], [3.8, 0.197, 4.882], [0.628, 6.011, 8.816], [8.138, 1.667, 6.91], [5.074, 4.265, 2.148], [2.83, 2.498, 6.009], [0.813, 3.375, 4.493], [8.602, 6.092, 8.435], [6.136, 1.761, 9.863], [6.312, 3.066, 3.998], [5.816, 5.792, 4.109], [9.047, 7.829, 0.082], [9.429, 5.703, 5.136], [3.207, 6.837, 3.257]], "Si": [[4.072, 8.117, 2.762], [10.234, 9.553, 4.184], [9.305, 9.232, 7.2], [0.122, 4.534, 5.676], [5.316, 9.984, 4.993], [4.3, 2.642, 2.177], [9.254, 0.572, 1.609], [6.467, 8.465, 7.383], [2.298, 9.532, 1.02], [2.345, 4.427, 0.896], [3.038, 5.827, 5.94], [6.368, 0.816, 0.861], [3.931, 7.356, 7.569], [5.972, 3.019, 8.857], [8.823, 2.818, 7.837], [8.186, 0.904, 5.454], [3.681, 4.709, 8.894], [6.931, 1.658, 3.309], [0.135, 6.95, 5.655], [8.363, 5.627, 1.509], [2.723, 0.494, 3.682], [10.323, 2.021, 3.631], [9.916, 3.058, 0.502], [9.981, 8.055, 1.394], [7.892, 5.062, 9.506], [3.422, 2.229, 7.491], [2.595, 3.207, 4.599], [3.071, 9.63, 8.762], [6.311, 4.522, 3.352]]}}, "run_times": ["melt and quench on the learned potential PET-MAD-S 1.6 (with VASP's single points, to correct its pressure), 6 runs (96 to 104 atoms): 4,432 to 6,061 s each on 4 vCPUs (AMD EPYC).", "r²SCAN+rVV10 relaxation in VASP, 6 runs (96 to 104 atoms): 182 to 518 s each on 16 vCPUs (AMD EPYC, Intel Xeon).", "r²SCAN response to a field in VASP, 4 runs (96 to 104 atoms): 599 to 796 s each on 16 vCPUs (AMD EPYC).", "r²SCAN+rVV10 force constants in VASP, 4 runs (96 to 104 atoms): 474 to 651 s each on 16 vCPUs (AMD EPYC).", "r²SCAN+rVV10 elastic constants in VASP, 6 runs (96 to 104 atoms): 591 to 1,126 s each on 16 vCPUs (AMD EPYC).", "HSE06 levels in VASP, 4 runs (96 to 104 atoms): 69 to 133 s each on 16 vCPUs (AMD EPYC, Intel Xeon).", "r²SCAN optical spectrum in VASP, 4 runs (96 to 104 atoms): 343 to 677 s each on 16 vCPUs (AMD EPYC)."]}